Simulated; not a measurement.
{"formula": "BeSe", "space_group": "F-43m", "property": "Pockels effect", "method": {"name": "r²SCAN perturbation theory for χ⁽²⁾, the Raman tensors, the Born charges and the vibrations at Γ, in a clamped cell at 0 K and at low optical frequency", "program": "The DFT code for χ⁽²⁾, the Raman tensors and the refractive indices, 0.2.0 for the vibrations, the Born charges and the clamped permittivity, and 0.2.0 for the crystal's structure, with our own scripts for combining those by Veithen, Gonze and Ghosez's formula", "known_error": "In our tests on ten bulk crystals with gaps over 1.5 eV in r²SCAN, a main entry was typically 16% from the measured one and 0.6 to 1.3 times it, but three or four times off against films of AlN and GaN, and other entries were rougher."}, "notes": ["r is in Voigt's notation, with x, y and z along a, b and c. Symmetry gives the entries that aren't listed, and all change sign in the inverted crystal.", "Each largest value is over all polarisations of the light and directions of the field. The field's sense, which isn't given, is the one that makes r positive, and its parts' signs follow that.", "A field E changes the refractive index n by −n³rE/2.", "A direction in square brackets is a lattice vector's.", "The remaining notes are on the crystal's structure and ground state.", "The gap in r²SCAN is typically 20 to 30% too narrow, by our tests."], "structure": {"cell": {"a": 5.163}, "sites": [["Be", "4a", 0, 0, 0], ["Se", "4c", 0.25, 0.25, 0.25]], "relaxed_in": "r²SCAN", "starting_structure": "a calculated one from the Materials Project"}, "values": {"largest_r_pm_per_V": 0.38, "largest_n3r_pm_per_V": 5.02, "largest_n3r_over_the_permittivity_along_the_field_pm_per_V": 0.67, "of_the_largest_r": {"light_polarised": "along [111]", "field": "along [111]", "electrons_part_pm_per_V": -0.55, "ions_part_pm_per_V": 0.93, "clamped_permittivity_along_the_field": 7.47, "vibrations_that_give_most": [{"frequency_cm-1": 496, "part_pm_per_V": 0.93, "kinetic_energy": "90% on Be and 10% on Se"}]}, "r_pm_per_V": {"r41": 0.33}, "electrons_parts_pm_per_V": {"r41": -0.47}, "ions_parts_pm_per_V": {"r41": 0.8}, "refractive_index": 2.362}, "ground_state": {"method": "r²SCAN", "program": "dft", "energy_above_hull_meV_per_atom": 0, "magnetic_order": "none"}, "notes_on_the_results": {"notes": ["The electrons' response keeps r²SCAN's own gap, which is about 3.4 eV on its k-mesh, though a mesh can miss the band edges. The cell is clamped, as above its acoustic resonances, so the part that a piezoelectric strain adds is left out.", "The product n³r is largest for about the same light and field as r.", "The ratio of n³r to the clamped permittivity along the field is largest for about the same light and field as r.", "The structure was relaxed with older ones. The vibrations and the Born charges have the older ones too."]}, "run_times": {"this_property": ["r²SCAN DFPT Γ-point phonons, permittivity and Born charges with their ground state (2 atoms, 7×7×7 k-mesh, 8×8×8 k-mesh for the field's response in a reduced basis): 15 s on 4 vCPUs (AMD EPYC).", "r²SCAN DFPT Raman tensors and χ⁽²⁾ with their ground state (2 atoms, 5×5×5 k-mesh, further k-points of its own for the field's response): 9 s on 16 vCPUs (Intel Xeon).", "Together these used 3.4 vCPU-minutes."]}}